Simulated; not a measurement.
{"formula": "Al2O3", "space_group": "R-3c", "property": "the elastic constants, and the bulk, shear and Young's moduli", "method": {"name": "small strains, starting from the crystal as relaxed in optB86b-vdW", "program": "VASP 6.6.1", "run_in": "optB86b-vdW", "as_run": ["VASP strained the relaxed crystal, in optB86b-vdW."], "in_general": "The cell is strained slightly along each independent direction, its atoms are relaxed, and the elastic constants are read from the stresses, in the ground state's own method and magnetic order. The moduli are Hill's means for a dense polycrystal at 0 K. They say how a perfect crystal gives at first, and nothing of when it yields or breaks. Our DFT code, VASP or ABINIT gives the forces and stresses, and our own scripts fit the constants to them. Outside our DFT code they also relax the atoms, and they correct VASP's stress for its cutoff."}, "notes": ["VASP strained the relaxed crystal, in optB86b-vdW."], "structure": {"cell": {"a": 4.791, "c": 13.057}, "sites": [["Al", "12c", 0, 0, 0.1478], ["O", "18e", 0.3061, 0, 0.25]], "relaxed_in": "optB86b-vdW", "starting_structure": "a measured one from the Crystallography Open Database"}, "values": {"bulk_modulus_in_GPa": 240, "shear_modulus_in_GPa": 153, "Young's_modulus_in_GPa": 380}, "notes_on_the_results": {"notes": ["Elastic constants in GPa (atoms relaxed under strains of about 1%, x along a and y in the plane of a and b): C₁₁ = 466, C₁₂ = 153, C₁₃ = 115, C₃₃ = 466, C₄₄ = 141, C₁₄ = 19.8.", "A polycrystal, by Hill's mean: bulk modulus 240 GPa, shear modulus 153 GPa, Young's modulus 380 GPa, Poisson's ratio 0.24."]}, "run_times": {"this_calculation": ["The learned potential PET-OMat, finite-difference Hessian to precondition DFT's relaxation, 4 runs (10 atoms): 9 to 10 s each on 4 vCPUs (AMD EPYC), summing to 38 s.", "VASP, optB86b-vdW relaxation in a fixed cell for the elastic constants, 4 runs (10 atoms, 6×6×6 k-mesh, 2 steps): 63 s to 1.7 min each on 16 vCPUs (AMD EPYC), summing to 5.5 min.", "Together these used 91 vCPU-minutes."]}}